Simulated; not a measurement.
{"material": "amorphous SiO₂/largely crystalline HfO₂ with an oxide layer of 50% Ba and 50% V", "family": "dipole layers between amorphous silica and largely crystalline hafnia", "design": {"dopant": "Ba", "codopant": "V", "share": 50}, "added_cations_1e14_per_cm2": {"Ba": 3.63, "V": 3.63}, "method": "Learned potentials made this structure. NEP89 quenched the two films, and PET-MAD relaxed them, and then, with every mass set to 25 u, melted the middle of the stack at 5000 K, held it at 3200 K for 4.5 ps, cooled it to 1400 K in 9 ps and then to 100 K, and relaxed it. r²SCAN at 500 eV (PAW, Γ point, dipole correction) then relaxed it for up to 12 steps, towards 0.12 eV/Å. Atoms tagged 0 stayed where the potentials put them, and those tagged 2 moved as one body. The undoped stacks' and crystalline oxides' values were calculated beforehand in the DFT code, with the same PAW files. A threshold shift is the vacuum step of a blank, which is the same stack with a layer of HfO₂, less this stack's.", "check_against_measurements": "This method missed its check: for six elements, differences between mean shifts were 0.32 V off, where 0.25 was allowed and predicting no change gives 0.44. That supports a large change's direction, and not its size. The other quantities are unchecked. No measured shift was compared for Ba. No measured shift was compared for V.", "limits": "There is no silicon channel, gate metal or fixed charge, and the layer was put at the interface by hand. The potentials have no explicit long-range electrostatics. PET-MAD's energies favour large dipoles more than r²SCAN's do, so it probably exaggerates differences between layers. The slab's free faces can set its gap. The melt's height is fixed by an assumed volume for each oxide, which the added thickness mostly repeats.", "note": "This is one small glass. Its step scatters from glass to glass by 0.6 to 1.2 V, depending on the layer, so only the mean of many is a prediction. A state's shares are as the DFT code divides it among the atoms, and another division would give other shares.", "zero_of_the_shifts": "The blank only adds HfO₂ to HfO₂, which should shift nothing, yet its vacuum step lies 0.26 ± 0.05 V from that of the stack with no layer, for an unknown cause. So the zero of these shifts is unsure by about that much, and those from the blank were mostly more negative than the measured ones.", "threshold_shift_of_all_cells_V": {"mean": -0.621, "standard_error": 0.083, "cells": 127, "mean_from_the_stack_with_no_layer": -0.362}, "r2SCAN": {"vacuum_step_hafnia_less_silica_eV": -2.177, "slab_gap_eV": 2.959, "highest_filled_state_shares": {"O": 0.95, "Si": 0.03, "Hf": 0.01, "V": 0.0, "Ba": 0.01}, "lowest_empty_state_shares": {"O": 0.29, "Si": 0.01, "Hf": 0.03, "V": 0.67, "Ba": 0.0}, "threshold_shift_V": 0.887, "largest_force_left_eV_per_angstrom": 0.497, "dopants": {"Ba": {"effective_coordination_number": 5.81, "oxygen_bond_angstrom": 2.744, "share_of_its_oxygens_on_Si": 0.47, "share_of_its_oxygens_on_Hf": 0.13}, "V": {"effective_coordination_number": 3.77, "oxygen_bond_angstrom": 1.704, "share_of_its_oxygens_on_Si": 0.27, "share_of_its_oxygens_on_Hf": 0.27}}, "Si_O_Si_bridges": 41, "oxygens_on_one_Si": 14, "O_O_bonds": 0}, "structure_from_the_learned_potentials": {"cell_angstrom": [10.5, 10.5, 30.0], "elements": "O Si O Si O O O Si Si Si Si O O O O O O O Si O O O O O O O O Si Si O O O Si Si Si Si O O O O O Si O Si Si O O Si O O O Si Si Si O O Si O O O O O O O O O O Si Si O O Si O O O Hf Hf O O O O Hf Hf O O Hf O O O Hf Hf O Hf O O O O O O Hf Hf Hf O Hf Hf O O O O O O O O O Hf Hf Hf O O O O Hf Hf O O O Hf O O Hf O Hf Hf O Hf O O O O Hf O O O O O O O V V Ba O O O V O O V O Ba Ba O O O O Ba O", "tags": "0001110010001000011100110010001011000011000011100001111111001111101111101221112211222212211111211122221112111111111222212222221111212121221222221111111111111111111111", "positions_angstrom": [[5.39, 8.342, 5.888], [2.246, 3.444, 5.972], [2.34, 6.485, 7.956], [2.511, 8.961, 11.434], [8.999, 5.277, 10.7], [7.858, 7.778, 17.042], [1.194, 2.421, 5.255], [0.856, 8.887, 6.471], [7.819, 4.303, 10.126], [4.861, 2.137, 6.587], [2.404, 6.354, 6.327], [0.125, 1.775, 7.58], [9.685, 9.19, 10.394], [1.341, 10.381, 6.033], [5.27, 7.155, 8.204], [6.27, 3.005, 6.599], [5.158, 4.375, 8.447], [4.01, 3.796, 10.574], [1.686, 1.246, 11.161], [6.175, 7.98, 13.01], [3.773, 2.955, 5.68], [7.704, 4.504, 8.483], [9.258, 9.493, 13.116], [0.043, 1.878, 18.836], [3.962, 6.274, 5.959], [1.108, 8.76, 8.068], [2.514, 8.009, 10.143], [6.443, 4.4, 7.452], [5.823, 9.786, 6.502], [7.312, 9.922, 5.913], [7.576, 0.188, 10.381], [1.628, 7.661, 5.732], [4.97, 4.681, 11.582], [7.125, 1.62, 10.992], [0.986, 2.712, 8.56], [5.941, 8.342, 9.06], [6.418, 5.698, 6.46], [5.719, 9.681, 8.131], [2.72, 0.008, 11.044], [1.073, 8.884, 12.184], [4.353, 1.982, 8.138], [0.433, 1.247, 6.076], [5.031, 0.62, 6.029], [8.786, 10.09, 6.466], [10.172, 9.726, 11.861], [5.276, 8.434, 10.513], [3.64, 8.534, 12.509], [1.553, 7.498, 8.97], [9.752, 8.802, 6.203], [9.444, 0.815, 5.614], [1.853, 4.984, 5.637], [7.57, 4.08, 20.021], [0.069, 5.165, 10.247], [5.005, 7.742, 11.978], [0.195, 0.768, 11.612], [2.201, 2.289, 12.262], [8.79, 9.146, 17.019], [5.841, 2.12, 10.123], [0.121, 3.906, 9.207], [8.699, 10.322, 8.081], [7.552, 8.249, 9.264], [6.495, 4.773, 10.952], [3.337, 5.549, 18.823], [0.354, 6.598, 9.556], [1.715, 1.903, 9.712], [2.088, 3.343, 7.571], [1.028, 4.984, 11.538], [8.398, 9.628, 9.508], [4.768, 3.032, 9.33], [8.22, 2.792, 10.569], [4.948, 4.032, 13.063], [5.295, 6.881, 6.602], [8.503, 10.226, 15.903], [7.685, 0.591, 24.741], [7.357, 9.341, 22.928], [4.188, 9.871, 17.664], [2.112, 5.852, 20.405], [5.569, 6.565, 18.513], [10.126, 0.596, 24.69], [4.829, 9.347, 22.732], [0.77, 7.325, 21.17], [6.69, 0.865, 19.148], [0.995, 4.09, 23.216], [2.434, 4.089, 24.743], [4.876, 7.595, 24.69], [8.831, 5.841, 24.317], [5.836, 9.197, 19.104], [7.685, 4.09, 24.745], [2.108, 2.34, 22.929], [9.702, 5.931, 20.668], [4.955, 5.89, 20.37], [7.157, 4.933, 14.469], [3.948, 6.501, 17.113], [0.588, 0.592, 21.098], [2.435, 0.59, 24.743], [7.912, 5.538, 19.358], [8.808, 4.052, 21.09], [4.37, 8.359, 16.39], [7.357, 2.342, 22.929], [3.58, 5.84, 24.318], [3.581, 9.339, 24.316], [6.245, 4.092, 23.218], [8.481, 0.589, 20.639], [7.246, 7.667, 18.929], [4.644, 9.103, 20.733], [2.107, 9.341, 22.928], [6.113, 7.504, 21.034], [3.557, 7.317, 20.843], [2.557, 2.094, 19.972], [0.785, 4.453, 21.008], [6.968, 1.476, 12.565], [3.44, 10.153, 19.617], [5.716, 0.536, 21.023], [5.337, 2.304, 19.118], [1.602, 0.647, 19.013], [0.994, 0.591, 23.217], [8.831, 2.341, 24.318], [10.126, 4.096, 24.687], [10.08, 2.348, 22.733], [1.819, 6.731, 16.556], [7.686, 7.59, 24.742], [0.995, 7.591, 23.215], [8.83, 9.34, 24.317], [2.435, 7.589, 24.741], [10.079, 9.35, 22.731], [10.079, 5.85, 22.731], [9.718, 2.162, 20.557], [8.428, 9.609, 18.604], [0.502, 6.282, 18.948], [9.745, 9.482, 20.537], [2.107, 5.839, 22.928], [4.24, 2.549, 20.67], [6.245, 7.591, 23.217], [3.592, 4.452, 20.999], [6.244, 0.59, 23.216], [10.354, 8.523, 16.889], [7.358, 5.84, 22.931], [10.126, 7.596, 24.687], [8.726, 7.71, 20.43], [3.58, 2.34, 24.318], [4.83, 2.346, 22.734], [4.875, 4.095, 24.689], [4.876, 0.592, 24.689], [4.829, 5.849, 22.733], [3.426, 1.256, 14.514], [5.8, 0.45, 17.332], [6.083, 2.7, 15.228], [2.218, 2.27, 14.026], [1.121, 7.572, 17.856], [6.034, 10.32, 14.481], [4.704, 5.201, 15.845], [0.804, 1.526, 14.5], [2.103, 4.047, 14.323], [0.921, 5.021, 13.356], [0.826, 6.588, 13.824], [6.18, 4.192, 20.897], [5.693, 4.21, 14.704], [2.463, 0.252, 17.222], [8.693, 2.187, 14.323], [1.348, 9.446, 14.905], [9.913, 4.416, 13.648], [7.873, 2.681, 19.274], [2.658, 8.049, 18.37], [0.612, 9.325, 19.164], [8.468, 6.881, 13.332], [4.498, 6.218, 11.706]]}, "structure_after_r2SCAN": {"cell_angstrom": [10.5, 10.5, 30.0], "elements": "O Si O Si O O O Si Si Si Si O O O O O O O Si O O O O O O O O Si Si O O O Si Si Si Si O O O O O Si O Si Si O O Si O O O Si Si Si O O Si O O O O O O O O O O Si Si O O Si O O O Hf Hf O O O O Hf Hf O O Hf O O O Hf Hf O Hf O O O O O O Hf Hf Hf O Hf Hf O O O O O O O O O Hf Hf Hf O O O O Hf Hf O O O Hf O O Hf O Hf Hf O Hf O O O O Hf O O O O O O O V V Ba O O O V O O V O Ba Ba O O O O Ba O", "tags": "0001110010001000011100110010001011000011000011100001111111001111101111101221112211222212211111211122221112111111111222212222221111212121221222221111111111111111111111", "positions_angstrom": [[5.39, 8.342, 5.888], [2.246, 3.444, 5.972], [2.34, 6.485, 7.956], [2.512, 8.957, 11.433], [8.975, 5.273, 10.679], [7.141, 7.129, 16.847], [1.194, 2.421, 5.255], [0.856, 8.887, 6.471], [7.807, 4.295, 10.122], [4.861, 2.137, 6.587], [2.404, 6.354, 6.327], [0.125, 1.775, 7.58], [9.704, 9.136, 10.322], [1.341, 10.381, 6.033], [5.27, 7.155, 8.204], [6.27, 3.005, 6.599], [5.158, 4.375, 8.447], [3.985, 3.76, 10.546], [1.682, 1.219, 11.124], [6.115, 7.922, 13.037], [3.773, 2.955, 5.68], [7.704, 4.504, 8.483], [9.252, 9.48, 13.021], [-0.464, 1.564, 18.652], [3.962, 6.274, 5.959], [1.108, 8.76, 8.068], [2.513, 8.0, 10.145], [6.443, 4.4, 7.452], [5.823, 9.786, 6.502], [7.312, 9.922, 5.913], [7.593, 0.159, 10.379], [1.628, 7.661, 5.732], [4.941, 4.632, 11.559], [7.135, 1.605, 10.949], [0.986, 2.712, 8.56], [5.941, 8.342, 9.06], [6.418, 5.698, 6.46], [5.719, 9.681, 8.131], [2.74, -0.003, 11.028], [1.075, 8.901, 12.171], [4.353, 1.982, 8.138], [0.433, 1.247, 6.076], [5.031, 0.62, 6.029], [8.786, 10.09, 6.466], [10.174, 9.692, 11.77], [5.294, 8.403, 10.521], [3.648, 8.513, 12.485], [1.553, 7.498, 8.97], [9.752, 8.802, 6.203], [9.444, 0.815, 5.614], [1.853, 4.984, 5.637], [6.865, 3.578, 19.776], [0.039, 5.17, 10.236], [4.984, 7.687, 11.961], [0.176, 0.732, 11.493], [2.153, 2.221, 12.279], [8.193, 8.39, 16.822], [5.852, 2.108, 10.091], [0.121, 3.906, 9.207], [8.699, 10.322, 8.081], [7.55, 8.233, 9.233], [6.471, 4.719, 10.959], [2.686, 4.986, 18.658], [0.358, 6.595, 9.558], [1.747, 1.912, 9.698], [2.088, 3.343, 7.571], [0.964, 4.974, 11.559], [8.402, 9.6, 9.484], [4.77, 3.024, 9.313], [8.227, 2.781, 10.555], [4.877, 3.925, 13.018], [5.295, 6.881, 6.602], [8.165, 9.406, 15.622], [6.957, 0.095, 24.527], [6.629, 8.845, 22.714], [3.647, 9.491, 17.387], [1.386, 5.285, 20.192], [4.819, 6.156, 18.366], [9.398, 0.1, 24.476], [4.1, 8.851, 22.518], [0.055, 6.795, 20.907], [6.075, 0.371, 18.898], [0.267, 3.595, 23.003], [1.706, 3.594, 24.529], [4.148, 7.099, 24.476], [8.103, 5.345, 24.103], [5.217, 8.788, 18.908], [6.957, 3.595, 24.532], [1.38, 1.845, 22.715], [8.961, 5.424, 20.472], [4.221, 5.387, 20.189], [6.994, 4.774, 14.51], [3.302, 5.942, 16.94], [-0.148, 0.116, 20.907], [1.707, 0.094, 24.529], [7.158, 5.059, 19.163], [8.076, 3.545, 20.868], [3.521, 7.856, 16.331], [6.629, 1.846, 22.716], [2.852, 5.344, 24.104], [2.852, 8.843, 24.103], [5.517, 3.596, 23.004], [7.813, 0.114, 20.282], [6.544, 7.171, 18.764], [3.953, 8.601, 20.498], [1.379, 8.845, 22.714], [5.389, 7.03, 20.829], [2.831, 6.804, 20.611], [2.019, 1.297, 20.036], [0.072, 3.872, 20.861], [6.93, 1.477, 12.519], [2.721, 9.4, 19.23], [4.996, 0.069, 20.811], [4.619, 1.678, 18.813], [0.984, 0.166, 18.783], [0.266, 0.095, 23.004], [8.103, 1.845, 24.104], [9.398, 3.6, 24.473], [9.352, 1.852, 22.519], [1.218, 5.517, 16.343], [6.958, 7.095, 24.528], [0.267, 7.095, 23.001], [8.102, 8.845, 24.103], [1.707, 7.093, 24.527], [9.351, 8.854, 22.517], [9.351, 5.354, 22.518], [9.096, 1.715, 20.324], [7.815, 8.942, 18.347], [-0.311, 5.403, 18.762], [9.074, 8.997, 20.274], [1.379, 5.343, 22.714], [3.664, 2.038, 20.469], [5.517, 7.095, 23.003], [2.878, 3.915, 20.808], [5.516, 0.094, 23.002], [9.664, 7.553, 16.618], [6.63, 5.344, 22.717], [9.398, 7.1, 24.474], [8.019, 7.207, 20.262], [2.852, 1.844, 24.105], [4.102, 1.851, 22.52], [4.147, 3.599, 24.476], [4.148, 0.096, 24.475], [4.101, 5.354, 22.519], [3.282, 1.347, 14.606], [5.37, -0.091, 17.01], [6.014, 2.479, 15.163], [2.04, 2.25, 14.031], [0.331, 6.434, 17.42], [5.758, 10.382, 14.253], [4.434, 4.817, 15.785], [0.604, 1.501, 14.453], [1.937, 4.038, 14.253], [0.807, 5.101, 13.346], [0.804, 6.68, 13.792], [5.466, 3.648, 20.644], [5.551, 3.993, 14.676], [1.931, -0.057, 17.003], [8.575, 2.371, 14.22], [0.618, 9.328, 14.934], [9.756, 4.594, 13.638], [7.2, 2.22, 18.984], [1.566, 7.273, 18.08], [-0.157, 9.047, 18.855], [8.307, 6.978, 13.723], [4.47, 6.167, 11.705]]}, "run_times": ["melt and quench of 2 cells with the learned potential PET-MAD, 64 runs (166 atoms): 2,913 to 5,235 s each on 4 vCPUs (AMD EPYC, Intel Xeon).", "r²SCAN relaxation, 128 runs (166 atoms): 122 to 1,188 s each on 16 vCPUs (AMD EPYC, Intel Xeon).", "HSE06 single point, 4 runs (166 atoms): 581 to 1,053 s each on 16 vCPUs (AMD EPYC)."]}